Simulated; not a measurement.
{"formula": "AcHI2", "space_group": "R3m", "property": "band gap", "method": {"name": "HSE06, without phonons or spin–orbit coupling, but for the values that name the coupling", "program": "dft"}, "notes": ["The change that spin–orbit coupling makes to the gap is from HSE06 made self-consistent with it.", "Coordinates of k are in the reciprocal axes of the conventional cell."], "structure": {"cell": {"a": 4.374, "c": 23.629}, "sites": [["Ac", "3a", 0, 0, 0], ["H", "3a", 0, 0, 0.3333], ["I", "3a", 0, 0, 0.5719], ["I", "3a", 0, 0, 0.7614]], "relaxed_in": "r²SCAN+rVV10", "starting_structure": "a calculated one from the Alexandria database"}, "values": {"band_gap_eV": 4.37, "gap_type": "direct", "valence_top_at": "zone-boundary point k = (0, 0, 1.5)", "conduction_bottom_at": "zone-boundary point k = (0, 0, 1.5)", "least_direct_gap_eV": 4.37, "band_gap_with_spin_orbit_eV": 4.21, "least_direct_gap_with_spin_orbit_eV": 4.21}, "ground_state": {"method": "r²SCAN+rVV10", "program": "dft", "energy_above_hull_meV_per_atom": 0, "band_gap_eV": 3.93, "band_gap_with_spin_orbit_eV": 3.79, "magnetic_order": "none"}, "notes_on_the_results": {"on_the_method": {"known_error": "In our tests on ten ionic halides to which it gave 4 to 6 eV, HSE06 was 1.1 to 2.6 eV narrower than the measured band gap."}}, "run_times": {"this_property": ["HSE06 single point with band energies, 2 runs (4 atoms): 9 s (32 k-points, bands at 2 k-points) and 23 s (49 k-points, bands at 6 k-points) on 16 vCPUs.", "HSE06+SOC single point with band energies (4 atoms, 32 k-points, bands at 2 k-points): 2.5 min on 16 vCPUs (AMD EPYC).", "Together these used 48 vCPU-minutes."]}}